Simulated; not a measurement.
{"property": "hyperfine couplings of a paramagnetic defect, as ESR and ENDOR would see them", "host": "4H-SiC", "formula": "SiC", "defect": "Cl on a site of C next to vanadium (V, which isn't a vacancy) on a site of Si", "symbol": "Cl_C–V_Si", "charge": -1, "spin_S": "3/2", "lies_on": "the hexagonal site of C and the hexagonal site of Si", "method": "Every coupling is calculated by DFT, and not measured, in the plane-wave PAW program VASP 6.6.1 (a patched build), with the tensors as in Szász, Hornos, Marsman and Gali (Phys. Rev. B 88, 075202). Each is under its method's name: the screened hybrid HSE06; DD-PBE0, an unscreened hybrid with a share of 1/ε∞ = 0.151 of exact exchange (with ε∞ from r²SCAN in our DFT code); the meta-GGA r²SCAN; or the GGA PBEsol. With less exact exchange a trapped carrier tends to spread further. The cell has 160 sites, on r²SCAN's lattice from our DFT code, with the Γ point alone, a cutoff of 400 eV and the PAW files C, Cl_GW, Si_GW and V_pv. The starting structure and the spin came from an earlier search over sites, shapes and spins, in r²SCAN and HSE06 in our DFT code. HSE06 relaxed it at that spin, aiming at forces under 0.05 eV/Å. Each method was then made self-consistent at that one structure and spin, from HSE06's orbitals. To show the one k-point's error, which is probably smaller in the hybrids, PBEsol was also run on a 2×2×2 Monkhorst–Pack mesh. The contact term includes VASP's perturbative term for the core's polarisation at C and V, which VASP finds with a GGA's potential in every method. It leaves out the frozen core's polarisation at Cl and Si. No zero-field splitting is given, since this method can't give one for spins on heavier atoms or on separate anions. The calculation is scalar-relativistic, with no spin–orbit coupling, and so has no g shift and no orbital term. It has no vibrations either. Nuclear spins, moments and abundances are from EasySpin's table, after Stone (IAEA INDC(NDS)-0658 and 0650). For V the quadrupole moment is from Stone's later table (INDC(NDS)-0833).", "lab_check": "For transition-metal guests' own nuclei, the method missed its check against 28 measured couplings: HSE06's median error in a coupling's size was 39%, with 8 within 30%. DD-PBE0's was 39%, r²SCAN's 51% and PBEsol's 48%. Even the 16 d³ and d⁵ ions of V to Fe, which have little orbital moment, were all too small in size in HSE06, by 30 to 57%. The 5 d⁷ and d⁸ ions of Co, Ni and Cu, whose orbital term is left out, were all too large, by 15 to 216%. For nuclei other than transition-metal guests' own, the method passed its check against 73 measured couplings of 45 centres: HSE06's median error in a coupling's size was 7%, with 65 within 30%. DD-PBE0's was 7%, r²SCAN's 10% and PBEsol's 19%. HSE06's median error in 16 measured quadrupole couplings' sizes was 8%, and 58 of 71 centres had the point group of their source's model. Signs weren't checked, and many of the measured values were read from abstracts or from others' tables. Another 8 measured centres have no finished calculation.", "known_error": "In tests in HSE06 on a few centres, the largest coupling of the atom with the most spin changed by up to 7% in a cell twice as large (5 centres, in SiC, AlN, Si₃N₄ and HfO₂), by up to 3% with a higher cutoff and finer grids (9 centres), and by under 1% when relaxed further (10). In the first two of those tests, weaker couplings changed by up to 11% and 6%. All of those were at the Γ point. For five more centres in smaller cells of InGaZnO₄, In₂O₃ and ZnO, three of them at a mean-value point, the higher cutoff and finer grids changed none by over 4%. In narrower gaps the spin reaches further, and the errors are larger: for Se⁺ in Si, in PBEsol, 512 sites on a mesh changed the nearest Si's coupling by about 20%, and a weaker one by over a factor of two. Each PAW file was tested on a few small radicals or free ions, against all-electron X2C in PySCF in the same functional, with the coupling's operator by our own code. Each isotope below has VASP's error in a for the worst test with s-like spin, and for the worst with pure p or d spin, whose a comes from polarisation alone, where there was such a test. Those errors are percentages of the all-electron HSE06 value, and a positive one lies on the side away from zero. With p or d spin, much of r²SCAN's and PBEsol's difference from HSE06 in a is this error in the core's treatment, so b and the atoms' spins compare the functionals more fairly. The field gradients weren't tested in that way. Quadrupole couplings of B, Zn, Ga, Ge and In may be somewhat off. Searching 61 defects again, with three times the random moves, found a lower state at 7 of their 183 stable charges (4%).", "definitions": "Couplings are for H = S·A·I, with the state's whole spin S, and include the sign of the isotope's magnetic moment. The isotropic part a is the contact term. The axial part b is half of the dipolar principal value of largest size, so an axial tensor has a + 2b along its axis and a − b across it. At g = 2, 28.0 MHz splits a line by 1 mT. Vzz is the electric field gradient's principal value of largest size, and η is |Vxx − Vyy|/|Vzz|. In the methods other than HSE06, b and Vzz are from the principal values whose axes lie nearest to HSE06's. An atom's spin is the net spin, in electrons, of all the space that is nearer to it than to any other atom, so a vacancy's is shared among its neighbours. The parts by angular momentum are those within its PAW sphere, which misses much of a diffuse orbital and can take in some of a neighbour's. Places are in Å from the defect's middle. They and the axes are in the Cartesian frame of the primitive cell below. A small v is a vacancy.", "notes": ["Another state, with Sz = 1/2, was relaxed too, and in HSE06 lies 0.28 eV above this one. That one has opposed spins, and so is a mixture of spin states, whose own energies usually lie further apart.", "Spin lies in the d shell of V. Except in high-spin d⁵ and octahedral d³, the missing orbital term can change its couplings by up to a factor of three, or even their sign."], "structure_in_HSE06": {"in_words": "One Cl lies on a 4-fold site of C, with 3 Si at 2.19 to 2.59 Å and 1 V at 2.34 Å. One V lies 0.38 Å from a 4-fold site of Si, with 3 C at 1.99 to 2.00 Å and 1 Cl at 2.34 Å. Those two atoms are 2.34 Å apart. Of the host's other atoms, these have drawn together: Si–Si from 3.08 to 2.50 Å, Si–Si from 3.08 to 2.51 Å and Si–Si from 3.08 to 2.49 Å.", "atoms_as_element_x_y_z_spin": ["Cl 0.00 0.00 1.17 0.09", "V 0.00 0.00 -1.17 2.36", "C 1.70 -0.98 -1.48 0.00", "C 0.00 1.97 -1.47 0.00", "C -1.72 -0.99 -1.47 0.00", "Si -1.81 -1.03 1.84 0.01", "Si -0.01 2.09 1.84 0.01", "Si 2.13 -1.23 1.98 0.00"]}, "spin_on_all_atoms_by_element": {"HSE06": {"C": 0.19, "Cl": 0.09, "Si": 0.36, "V": 2.36}, "DD-PBE0": {"C": 0.21, "Cl": 0.1, "Si": 0.4, "V": 2.29}, "r²SCAN": {"C": 0.2, "Cl": 0.11, "Si": 0.43, "V": 2.26}, "PBEsol": {"C": 0.29, "Cl": 0.12, "Si": 0.49, "V": 2.1}, "PBEsol on the mesh": {"C": 0.29, "Cl": 0.13, "Si": 0.49, "V": 2.09}}, "isotopes": {"⁵¹V": {"I": "7/2", "γ/2π_MHz/T": 11.213, "Q_barn": -0.052, "natural_abundance_percent": 99.75, "tests_on_radicals": {"with pure d spin": {"all_electron_a_in_HSE06_MHz": -278, "VASP's_error_percent": {"HSE06": 1, "PBEsol": 5}}}}, "³⁵Cl": {"I": "3/2", "γ/2π_MHz/T": 4.177, "Q_barn": -0.0817, "natural_abundance_percent": 75.78, "tests_on_radicals": {"with s-like spin": {"all_electron_a_in_HSE06_MHz": 75.1, "VASP's_error_percent": {"HSE06": 2, "r²SCAN": -10, "PBEsol": 9}}, "with pure p spin": {"all_electron_a_in_HSE06_MHz": -17.0, "VASP's_error_percent": {"HSE06": -28, "r²SCAN": 82, "PBEsol": -97}}, "VASP's_error_in_b_in_HSE06_percent": 0}}, "²⁹Si": {"I": "1/2", "γ/2π_MHz/T": -8.465, "natural_abundance_percent": 4.6832, "tests_on_radicals": {"with s-like spin": {"all_electron_a_in_HSE06_MHz": -416, "VASP's_error_percent": {"HSE06": 1, "r²SCAN": -5, "PBEsol": 2}}, "with pure p spin": {"all_electron_a_in_HSE06_MHz": -145, "VASP's_error_percent": {"HSE06": 3, "r²SCAN": -15, "PBEsol": 8}}, "VASP's_error_in_b_in_HSE06_percent": -1}}, "¹³C": {"I": "1/2", "γ/2π_MHz/T": 10.708, "natural_abundance_percent": 1.07, "tests_on_radicals": {"with s-like spin": {"all_electron_a_in_HSE06_MHz": 288, "VASP's_error_percent": {"HSE06": 1, "r²SCAN": 9, "PBEsol": 5}}, "with pure p spin": {"all_electron_a_in_HSE06_MHz": 83.2, "VASP's_error_percent": {"HSE06": 5, "r²SCAN": 40, "PBEsol": 19}}, "VASP's_error_in_b_in_HSE06_percent": 3}}}, "about_the_shells": "No symmetry was imposed on the runs. The approximate point group has those of the crystal's operations that keep the nearby atoms within 0.07 Å (0.2 Å in a flexible network, if its bonds match), and the main spins and their couplings within 15%, in HSE06 or on a mesh if one was run. Spins and tensors are averaged over it, since the supercell and its k-point often have less symmetry than the defect. Where they split like nuclei by more than that, the group found is too low. A shell is the nuclei of one element that lie about as far from the defect's middle and whose principal values match within about 5% of the largest, by symmetry or by chance. Its values are their mean, and its place, neighbours and axis are those of one of them. Only the defect's own atoms, those with the most spin and the most strongly coupled are given, and none that lies nearly as close to the defect's image in the next cell. The values are for one frozen structure, whose spin can be gathered on fewer atoms than ESR finds. A real centre that hops or tunnels between like distortions shows their average, and one on another of the host's sites may differ.", "approximate_point_group": "Cs", "shells": [{"nucleus": "⁵¹V", "count": 1, "role": "the defect's own and the one with the most spin in HSE06", "place_Å": "0.00 0.00 -1.17", "neighbours": "3 C at 1.99 to 2.00 Å and 1 Cl at 2.34 Å", "spin_on_each_atom": {"HSE06": 2.364, "DD-PBE0": 2.285, "r²SCAN": 2.262, "PBEsol": 2.095, "PBEsol on the mesh": 2.089}, "spin_in_its_sphere_in_HSE06": {"s": 0.04, "p": 0.023, "d": 2.17}, "isotropic_a_MHz": {"HSE06": 43.9, "DD-PBE0": 49.5, "PBEsol": 61.2, "PBEsol on the mesh": 54.7}, "core's_part_of_a_in_HSE06_MHz": -185, "axial_b_MHz": {"HSE06": 42.6, "DD-PBE0": 41.3, "r²SCAN": 38.3, "PBEsol": 37.5, "PBEsol on the mesh": 37.8}, "principal_values_in_HSE06_MHz": [129, 3.56, -1.05], "axis_of_b_in_HSE06": "0.02 -0.01 1.00", "quadrupole_coupling_eQVzz/h_MHz": {"HSE06": 1.52, "DD-PBE0": 0.96, "r²SCAN": 0.47, "PBEsol": -0.64, "PBEsol on the mesh": -0.67}, "η_in_HSE06": 0.74}, {"nucleus": "³⁵Cl", "count": 1, "role": "the defect's own", "place_Å": "0.00 0.00 1.17", "from_the_nearest_atom_with_the_most_spin_Å": 2.34, "neighbours": "2 Si at 2.19 to 2.20 Å and 1 V at 2.34 Å", "spin_on_each_atom": {"HSE06": 0.092, "DD-PBE0": 0.102, "r²SCAN": 0.105, "PBEsol": 0.124, "PBEsol on the mesh": 0.126}, "spin_in_its_sphere_in_HSE06": {"s": 0.002, "p": -0.003, "d": 0.029}, "isotropic_a_MHz": {"HSE06": 6.57, "DD-PBE0": 6.68, "r²SCAN": 6.53, "PBEsol": 7.4, "PBEsol on the mesh": 6.43}, "axial_b_MHz": {"HSE06": 0.55, "DD-PBE0": 0.67, "r²SCAN": 0.88, "PBEsol": 0.94, "PBEsol on the mesh": 1.02}, "principal_values_in_HSE06_MHz": [7.67, 6.16, 5.88], "axis_of_b_in_HSE06": "0.37 -0.22 0.90", "quadrupole_coupling_eQVzz/h_MHz": {"HSE06": 20.5, "DD-PBE0": 20.1, "r²SCAN": 19.8, "PBEsol": 18.7, "PBEsol on the mesh": 19.1}, "η_in_HSE06": 0.91}, {"nucleus": "²⁹Si", "count": 1, "place_Å": "1.54 -0.89 -3.31", "from_the_nearest_atom_with_the_most_spin_Å": 2.78, "neighbours": "4 C at 1.84 to 1.91 Å", "spin_on_each_atom": {"HSE06": 0.067, "DD-PBE0": 0.069, "r²SCAN": 0.071, "PBEsol": 0.07, "PBEsol on the mesh": 0.068}, "spin_in_its_sphere_in_HSE06": {"s": 0.003, "p": 0.007, "d": 0.013}, "isotropic_a_MHz": {"HSE06": -9.35, "DD-PBE0": -9.97, "r²SCAN": -10.4, "PBEsol": -12.1, "PBEsol on the mesh": -10.6}, "axial_b_MHz": {"HSE06": 0.75, "DD-PBE0": 0.79, "r²SCAN": 0.81, "PBEsol": 0.82, "PBEsol on the mesh": 0.83}, "principal_values_in_HSE06_MHz": [-10.5, -9.66, -7.86], "axis_of_b_in_HSE06": "0.50 0.87 0.00"}, {"nucleus": "¹³C", "count": 3, "place_Å": "1.70 -0.98 -1.48", "from_the_nearest_atom_with_the_most_spin_Å": 1.99, "neighbours": "3 Si at 1.83 to 1.84 Å and 1 V at 1.99 Å", "spin_on_each_atom": {"HSE06": 0.001, "DD-PBE0": 0.003, "r²SCAN": -0.005, "PBEsol": 0.01, "PBEsol on the mesh": 0.01}, "spin_in_its_sphere_in_HSE06": {"s": -0.005, "p": -0.025}, "isotropic_a_MHz": {"HSE06": -8.97, "DD-PBE0": -8.2, "r²SCAN": -7.94, "PBEsol": -6.92, "PBEsol on the mesh": -6.88}, "core's_part_of_a_in_HSE06_MHz": 1.57, "axial_b_MHz": {"HSE06": -0.73, "DD-PBE0": -0.71, "r²SCAN": -0.56, "PBEsol": -0.71, "PBEsol on the mesh": -0.71}, "principal_values_in_HSE06_MHz": [-10.4, -8.93, -7.56]}, {"nucleus": "²⁹Si", "count": 2, "place_Å": "-1.55 -0.89 -3.30", "from_the_nearest_atom_with_the_most_spin_Å": 2.78, "neighbours": "4 C at 1.85 to 1.90 Å", "spin_on_each_atom": {"HSE06": 0.065, "DD-PBE0": 0.067, "r²SCAN": 0.069, "PBEsol": 0.066, "PBEsol on the mesh": 0.066}, "spin_in_its_sphere_in_HSE06": {"s": 0.003, "p": 0.007, "d": 0.013}, "isotropic_a_MHz": {"HSE06": -7.48, "DD-PBE0": -7.84, "r²SCAN": -8.08, "PBEsol": -9.26, "PBEsol on the mesh": -9.28}, "axial_b_MHz": {"HSE06": 0.74, "DD-PBE0": 0.78, "r²SCAN": 0.8, "PBEsol": 0.81, "PBEsol on the mesh": 0.83}, "principal_values_in_HSE06_MHz": [-8.72, -7.72, -6.0], "axis_of_b_in_HSE06": "-0.51 0.86 -0.01"}, {"nucleus": "¹³C", "count": 1, "place_Å": "-1.55 0.89 -3.94", "from_the_nearest_atom_with_the_most_spin_Å": 3.3, "neighbours": "4 Si at 1.87 to 1.89 Å", "spin_on_each_atom": {"HSE06": 0.029, "DD-PBE0": 0.029, "r²SCAN": 0.032, "PBEsol": 0.031, "PBEsol on the mesh": 0.03}, "spin_in_its_sphere_in_HSE06": {"s": 0.003, "p": 0.009}, "isotropic_a_MHz": {"HSE06": 6.22, "DD-PBE0": 6.31, "r²SCAN": 7.9, "PBEsol": 5.97, "PBEsol on the mesh": 5.5}, "core's_part_of_a_in_HSE06_MHz": -0.51, "axial_b_MHz": {"HSE06": 1.09, "DD-PBE0": 1.09, "r²SCAN": 1.16, "PBEsol": 1.07, "PBEsol on the mesh": 1.04}, "principal_values_in_HSE06_MHz": [8.41, 5.15, 5.1], "axis_of_b_in_HSE06": "0.57 -0.33 0.75"}, {"nucleus": "¹³C", "count": 2, "place_Å": "-0.01 -1.79 -3.94", "from_the_nearest_atom_with_the_most_spin_Å": 3.3, "neighbours": "4 Si at 1.87 to 1.90 Å", "spin_on_each_atom": {"HSE06": 0.027, "DD-PBE0": 0.028, "r²SCAN": 0.03, "PBEsol": 0.029, "PBEsol on the mesh": 0.03}, "spin_in_its_sphere_in_HSE06": {"s": 0.003, "p": 0.009}, "isotropic_a_MHz": {"HSE06": 5.55, "DD-PBE0": 5.58, "r²SCAN": 7.08, "PBEsol": 5.16, "PBEsol on the mesh": 5.72}, "core's_part_of_a_in_HSE06_MHz": -0.47, "axial_b_MHz": {"HSE06": 1.07, "DD-PBE0": 1.07, "r²SCAN": 1.14, "PBEsol": 1.05, "PBEsol on the mesh": 1.03}, "principal_values_in_HSE06_MHz": [7.7, 4.5, 4.46], "axis_of_b_in_HSE06": "0.00 0.67 0.74"}, {"nucleus": "¹³C", "count": 3, "place_Å": "3.09 -1.79 -3.96", "from_the_nearest_atom_with_the_most_spin_Å": 4.53, "neighbours": "4 Si at 1.87 to 1.91 Å", "spin_on_each_atom": {"HSE06": 0.015, "DD-PBE0": 0.015, "r²SCAN": 0.015, "PBEsol": 0.016, "PBEsol on the mesh": 0.015}, "spin_in_its_sphere_in_HSE06": {"s": 0.003, "p": 0.007}, "isotropic_a_MHz": {"HSE06": 6.13, "DD-PBE0": 6.34, "r²SCAN": 6.97, "PBEsol": 6.6, "PBEsol on the mesh": 6.78}, "core's_part_of_a_in_HSE06_MHz": -0.34, "axial_b_MHz": {"HSE06": 0.59, "DD-PBE0": 0.59, "r²SCAN": 0.59, "PBEsol": 0.58, "PBEsol on the mesh": 0.54}, "principal_values_in_HSE06_MHz": [7.31, 5.56, 5.53], "axis_of_b_in_HSE06": "0.69 -0.40 -0.61"}], "agreement_between_methods": {"about": "Each is against HSE06. The overlap is 1 − Σ|s − s′|/Σ(|s| + |s′|) over all atoms, and is 1 where their spins are the same. The counts and the mean are over the shells above that have a principal value of 5 MHz or more in HSE06, and the mean is of the changes' sizes, in the principal value whose axis lies nearest to that of HSE06's largest.", "DD-PBE0": {"overlap_of_the_atoms'_spins": 0.97, "shells_with_the_same_sign_of_a": "8 of 8", "same_strongest_shell": true, "mean_change_in_the_largest_principal_value_percent": 4}, "r²SCAN": {"overlap_of_the_atoms'_spins": 0.96, "shells_with_the_same_sign_of_a": "8 of 8", "same_strongest_shell": true, "mean_change_in_the_largest_principal_value_percent": 15}, "PBEsol": {"overlap_of_the_atoms'_spins": 0.91, "shells_with_the_same_sign_of_a": "8 of 8", "same_strongest_shell": true, "mean_change_in_the_largest_principal_value_percent": 14}}, "host_crystal": {"space_group": "P6_3mc", "primitive_cell_Å": ["3.0779 0.0000 0.0000", "-1.5390 2.6655 0.0000", "0.0000 0.0000 10.0772"], "supercell_matrix": [[0, 4, 0], [2, -1, -1], [-5, -2, 0]], "nearest_image_Å": 12.3}, "run_times": ["a rough start in PBEsol or PBEsol+U, an HSE06 relaxation, and the couplings in HSE06 and then in the three other methods, and in PBEsol on a mesh, in VASP (160 atoms): 5,630 s on 16 vCPUs (AMD EPYC).", "a rough start in PBEsol or PBEsol+U and an HSE06 relaxation of the other state, in VASP (160 atoms): 2,093 s on 16 vCPUs (AMD EPYC)."]}